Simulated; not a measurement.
{"material": "amorphous Ge₅₀In₂₀Se₃₀", "family": "infrared chalcogenide glasses", "design": {"base": "Ge", "second": "In", "second_percent": 20, "third": "Se", "third_percent": 30, "fourth": null, "fourth_percent": 0}, "nominal_atomic_percent": {"Ge": 50.0, "In": 20.0, "Se": 30.0}, "method": "A learned potential (a NEP) cooled 6 melts of about 100 atoms (starting temperature 1200 K) at 0.7 K/ps, under 0.3 GPa, and another, PET-MAD, annealed them. r²SCAN+rVV10 then relaxed each glass's atoms and volume at 0 K. The melts were cooled under a load, which was chosen to bring six trial glasses near their measured densities. So fast a quench leaves more disorder than a real glass has, and the composition may really crystallise or unmix. The cells were relaxed in r²SCAN+rVV10 at one k-point, without spin, first by VASP and then more tightly by our DFT code, which moved a cell's atoms by up to 0.94 Å. The density, the neighbours, the spectrum and HSE06's levels are our DFT code's, of the cells as it left them. The moduli, the formation energy and any dielectric constant are VASP's, of the cells as VASP had left them. A cell counts as relaxed if no force is over 0.15 eV/Å. A learned potential proposes how the ions follow a strain or a field, and directions in which it slides are pinned. That can leave one cell's modulus a fifth too high. The moduli are Voigt's averages, an upper bound. Neighbours are counted within 0.4 Å of the sum of their covalent radii but not across four-membered rings, and their means are over the atoms. The mean bond length averages each kind of bond's median. The formation energy is from the elements' crystals and molecules, whose runs had their own cutoff and k-meshes, with no correction. The electrons' responses are plain r²SCAN's. The spectrum is our DFT code's, of independent electrons on a 2×2×2 mesh, with the empty bands raised by HSE06's shift. Tauc's line is fitted where α is 100,000 to 400,000 per cm. The index is at 1550 nm, from that spectrum alone. The index leaves out the defects' absorption, below the Tauc gap or under 0.25 eV in r²SCAN. A nearly gapless cell's index can be a fifth from the others'. The gap between a cell's HSE06 levels is left out where its gap at Γ in r²SCAN+rVV10 is under 0.25 eV, as such a cell may have a lower state with spin. In plain r²SCAN the mean gap of the cells whose HSE06 gaps are given is 0.37 eV at Γ, but 0.12 eV on the spectrum's mesh, so a gap at Γ can overstate a cell's band gap.", "check_against_measurements": {"summary": "Against measurements on chalcogenide films and glasses, this method's mean error, and its root-mean-square error in a change, were: density 3% low and 4% (32 cases, and 1 with no value); Young's modulus 14% low and 20% (32 cases); index 7% high and 11% (18 cases); dielectric constant κ 4% high and 24% (8 cases, and 2 with no value); Tauc gap 22% low and 29% (27 cases). Over amorphous materials of all sorts, they were 1% high and 2% for 50 bond lengths, and 1% high and 13% for 53 coordination numbers. Between like materials the Tauc gap did no better than predicting no change. There were too few cases to judge dielectric constant κ. No formation energy or thermal conductivity was compared. The check didn't have our DFT code's relaxation, spectra and levels, so the errors with those are untested.", "properties": {"density": {"bar": "met", "least_change_taken_as_resolved": "10%"}, "Young's modulus": {"bar": "missed, with an error in a change of 20%, against a bar of 13% and 44% for predicting no change", "least_change_taken_as_resolved": "22%"}, "refractive index": {"bar": "missed, with an error in a change of 11%, against a bar of 3.5% and 22% for predicting no change", "least_change_taken_as_resolved": "13%"}, "mean bond length": {"bar": "missed, with an error in a change of 2.7% among films, against a bar of 2% and 22% for predicting no change", "least_change_taken_as_resolved": "4%"}, "mean coordination number": {"bar": "missed, with an error in a change of 13% (15% among films), against a bar of 10% and 69% for predicting no change", "least_change_taken_as_resolved": "17%"}}, "failed": {"Tauc gap, between like materials": "an error in a change of 29%, against a bar of 9% and 24% for predicting no change"}}, "density_g_per_cm3": {"mean": 5.435, "standard_error": 0.029, "cells": 6}, "youngs_modulus_gpa": null, "refractive_index": null, "tauc_gap_ev": null, "mean_coordination": {"mean": 3.647, "standard_error": 0.029, "cells": 6}, "mean_bond_length_angstrom": {"mean": 2.588, "standard_error": 0.004, "cells": 6}, "formation_energy_ev_per_atom": {"mean": -0.136, "standard_error": 0.004, "cells": 6}, "reuss_lower_bound_on_youngs_modulus_gpa": null, "neighbours": {"Ge": {"Ge": {"number": 2.84, "median_distance_angstrom": 2.481}, "In": {"number": 0.397, "median_distance_angstrom": 2.691}, "Se": {"number": 0.727, "median_distance_angstrom": 2.449}}, "In": {"Ge": {"number": 0.992, "median_distance_angstrom": 2.691}, "In": {"number": 0.35, "median_distance_angstrom": 2.963}, "Se": {"number": 2.583, "median_distance_angstrom": 2.769}}, "Se": {"Ge": {"number": 1.211, "median_distance_angstrom": 2.449}, "In": {"number": 1.722, "median_distance_angstrom": 2.769}}}, "spectrum": {"note": "Near and below the gap it includes the defect states that so fast a quench leaves. There one cell's transition can dominate, and so coarse a mesh can exaggerate it. Points that those lowest transitions dominate are left out.", "photon_energy_ev": [0.8, 1.3, 1.8, 2.3, 2.8, 3.3], "epsilon_2": [10.491, 9.094, 11.41, 12.706, 14.009, 14.377]}, "each_cells_hse06_gap_between_levels_at_gamma_ev": [0.419, null, 0.433, 0.742, 0.551, 0.444], "hse06_shift_of_the_spectrum_ev": 0.236, "each_cells_refractive_index": null, "notes_on_the_results": {"why_null": "Values of refractive_index, each_cells_refractive_index and tauc_gap_ev that aren't known to be sound are left out. Values of youngs_modulus_gpa and reuss_lower_bound_on_youngs_modulus_gpa that aren't known to be sound are left out.", "remarks": ["Cell 1 gave no response to a field. As VASP had left it, its gap in r²SCAN is under 0.25 eV, which is too narrow for a finite field.", "Cell 2 gave no response to a field. As VASP had left it, its gap in r²SCAN is under 0.25 eV, which is too narrow for a finite field.", "Cell 3 gave no response to a field. As VASP had left it, its gap in r²SCAN is under 0.25 eV, which is too narrow for a finite field.", "Cell 4 gave no response to a field. As VASP had left it, its gap in r²SCAN is under 0.25 eV on the spectrum's finer mesh, which is too narrow for a finite field, and its response is left out.", "HSE06's highest filled and lowest empty levels at Γ may be a defect's.", "HSE06's shift is how much further apart it puts the six levels on each side of the gap, on average, than r²SCAN does.", "Tauc's line is fitted to the cells' mean r²SCAN spectrum of independent electrons, raised by HSE06's shift, where α is 100,000 to 400,000 cm⁻¹.", "The cells that have a spectrum have a mean density of 5.435 g/cm³."]}, "run_times": ["melt and quench on a learned NEP in LAMMPS, and an anneal on PET-MAD-S 1.6, 6 runs (100 atoms): 832 to 1,537 s each on 4 vCPUs (AMD EPYC, Intel Xeon).", "r²SCAN+rVV10 relaxation in our DFT code, 6 runs (100 atoms): 102 to 309 s each on 8 vCPUs (AMD EPYC).", "r²SCAN optical spectrum and HSE06 levels in our DFT code, 6 runs (100 atoms): 98 to 132 s each on 16 vCPUs (AMD EPYC)."]}